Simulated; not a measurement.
{"formula": "C9H11ClN2O", "space_group": "P-1", "property": "effective masses", "method": {"name": "r²SCAN+rVV10 without spin–orbit coupling or phonons, as the bare bands' conductivity masses, averaged over each edge's carriers at 300 K", "program": "The DFT code and BoltzTraP2 26.3.1", "known_error": "We have no test on crystals of molecules or on bands as narrow as its electrons', whose masses depend strongly on the functional, and whose real carriers often hop as small polarons."}, "notes": ["A carrier's mass is the harmonic mean over directions.", "The distance to the next band is the least at one k-point, among the states within 0.1 eV of the edge.", "A density-of-states mass gives the effective density of states at 300 K, and can lie under the conductivity mass where a band isn't parabolic.", "Values are capped at 50 mₑ. A heavier mass is only rough, and the interpolation's noise can make it far too light.", "Coordinates of k are in the reciprocal axes of the conventional cell.", "The remaining notes are on the crystal's structure and ground state.", "In a crystal of molecules, the gap in r²SCAN+rVV10 was typically 35 to 45% narrower than by G₀W₀ in our tests."], "structure": {"cell": {"a": 6.96, "b": 8.782, "c": 8.856, "alpha": 108.49, "beta": 102.97, "gamma": 106.05}, "sites": [["C", "2i", -0.0126, 0.1791, 0.199], ["C", "2i", -0.0031, 0.2206, 0.061], ["C", "2i", 0.0901, 0.3062, 0.3626], ["C", "2i", 0.1076, 0.3902, 0.087], ["C", "2i", 0.2001, 0.4774, 0.389], ["C", "2i", 0.2067, 0.5192, 0.2497], ["C", "2i", 0.3116, 0.6105, 0.5593], ["C", "2i", 0.4765, 0.7448, 0.8379], ["C", "2i", 0.4849, 0.8675, 0.7738], ["H", "2i", 0.079, 0.8789, 0.067], ["H", "2i", 0.0991, 0.9525, 0.8193], ["H", "2i", 0.0849, 0.2723, 0.4696], ["H", "2i", 0.0755, 0.8754, 0.351], ["H", "2i", 0.1208, 0.4209, -0.0201], ["H", "2i", 0.2484, 0.0394, 0.4981], ["H", "2i", 0.2963, 0.65, 0.2682], ["H", "2i", 0.341, 0.4685, 0.7112], ["H", "2i", 0.3413, 0.8397, 0.5204], ["H", "2i", 0.4482, -0.0067, 0.1661], ["H", "2i", 0.4599, 0.2454, 0.0349], ["O", "2i", 0.2302, 0.9348, 0.4034], ["N", "2i", 0.368, 0.587, 0.703], ["N", "2i", 0.3836, 0.7818, 0.6021], ["Cl", "2i", 0.2779, 0.2289, 0.7374]], "relaxed_in": "r²SCAN+rVV10", "starting_structure": "a measured one from the Crystallography Open Database"}, "values": {"electron_mass_mₑ": 11, "electron_masses_by_direction_mₑ": {"at 12° from a": 6.7, "at 13° from the normal to the ab plane": 10, "at 14° from b": 33}, "electron_density_of_states_mass_mₑ": 8.3, "effective_density_of_conduction_states_at_300_K_per_cm3": 6e+20, "conduction_bottom_at": "zone-boundary point k = (0, 0, 0.5)", "distance_to_the_next_conduction_band_eV": 0.16, "hole_mass_mₑ": 2.2, "hole_masses_by_direction_mₑ": {"at 13° from a": 1.2, "at 13° from [011]": 1.9, "at 2° from [01−1]": "over 50"}, "hole_density_of_states_mass_mₑ": 3.3, "effective_density_of_valence_states_at_300_K_per_cm3": 1.5e+20, "valence_top_at": "zone-boundary point k = (0, 0.5, 0)", "distance_to_the_next_valence_band_eV": 0.73}, "ground_state": {"method": "r²SCAN+rVV10", "program": "dft", "energy_above_hull_meV_per_atom": 156, "magnetic_order": "none"}, "notes_on_the_results": {"notes": ["Holes, whose edge lies at the zone-boundary point k = (0, 0.5, 0): 1.18 mₑ at 13° from a, 1.92 at 13° from [011] and 100 at 2° from [01−1], with a harmonic mean of 2.17. Their density-of-states mass, with all bands and valleys, is 3.33 mₑ. At the edge's own wavevector, the next band lies 0.85 eV lower. Among the states within 0.1 eV of the edge, that vertical distance falls to about 0.73 eV.", "The remaining notes are on the crystal's structure and ground state.", "Its volume ends 7% smaller than in the measured structure from which it began. The calculation leaves out thermal and zero-point expansion."]}, "run_times": {"this_property": ["r²SCAN+rVV10 single point with band energies, 5 runs (48 atoms, 36 k-points): from 17 s (bands at 62 k-points) to 45 s (bands at 320 k-points) on 16 vCPUs (AMD EPYC), summing to 2.3 min.", "BoltzTraP2, band interpolation and Boltzmann transport (48 atoms, 3 bands, 590 irreducible k-points): 6 s on 4 vCPUs (Intel Xeon).", "Together these used 37 vCPU-minutes."]}}